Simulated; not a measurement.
{"formula": "CdZn2Te3", "space_group": "Cc", "property": "electric field gradients and quadrupole couplings", "method": {"name": "r²SCAN+rVV10", "program": "dft", "known_error": "In our tests on 74 crystals, 83 quadrupole couplings of various elements lay typically 10% from the measured ones, and within 25% four times in five, though small ones can be far off."}, "notes": ["The gradients are for atoms at rest. Vzz is the tensor's principal value of largest size. A coupling is the size of eQVzz/h, for the isotope's tabulated quadrupole moment Q (Stone, IAEA, INDC(NDS)-0833, 2021). A site's number counts its element's sites in the structure's order.", "Spin–orbit coupling is left out, which can move the gradients at and beside Te. In our tests it moved some heavy elements' by next to nothing, and Bi's in Bi₂Se₃ by over half.", "The remaining notes are on the crystal's structure and ground state.", "The gap in r²SCAN+rVV10 is typically 20 to 30% too narrow, by our tests.", "With spin–orbit coupling a gap in r²SCAN+rVV10 is usually too narrow, so it needn't be nearer the real one than the gap without."], "caution": "Some of these results are doubtful; see the notes after them.", "structure": {"cell": {"a": 7.615, "b": 13.228, "c": 7.598, "beta": 109.17}, "sites": [["Cd", "4a", 0, 0.0861, 0], ["Zn", "4a", 0.0007, 0.417, 0.0018], ["Zn", "4a", 0.001, 0.2541, 0.5027], ["Te", "4a", 0.1093, 0.4182, 0.3698], ["Te", "4a", 0.1332, 0.2599, 0.8716], ["Te", "4a", 0.1359, 0.0926, 0.3903]], "relaxed_in": "r²SCAN+rVV10", "starting_structure": "a calculated one from the Alexandria database"}, "values": {"sites": {"Cd": {"Vzz_1e21_V_per_m2": 0.9, "asymmetry": 0.48}, "Zn1": {"Vzz_1e21_V_per_m2": -0.57, "asymmetry": 0.24, "Vzz_axis": "at 47° to its shortest bond (to Te)", "isotope": "67Zn", "quadrupole_coupling_size_MHz": 1.69, "highest_NQR_line_MHz": 0.502}, "Zn2": {"Vzz_1e21_V_per_m2": 0.45, "asymmetry": 0.81, "Vzz_axis": "at 48° to its shortest bond (to Te)", "isotope": "67Zn", "quadrupole_coupling_size_MHz": 1.34, "highest_NQR_line_MHz": 0.366}, "Te1": {"Vzz_1e21_V_per_m2": 1.9, "asymmetry": 0.92}, "Te2": {"Vzz_1e21_V_per_m2": -2.72, "asymmetry": 0.86}, "Te3": {"Vzz_1e21_V_per_m2": -2.76, "asymmetry": 0.49}}}, "ground_state": {"method": "r²SCAN+rVV10", "program": "dft", "energy_above_hull_meV_per_atom": 5, "magnetic_order": "none"}, "notes_on_the_results": {"notes": ["Where the asymmetry is near 1, Vzz's sign and axis say little."]}, "run_times": {"this_property": ["r²SCAN+rVV10 single point with electric field gradients (12 atoms, 5×5×5 k-mesh): 13 s on 16 vCPUs (AMD EPYC)."]}}